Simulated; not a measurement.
{"formula": "KMgF3", "space_group": "Pm-3m", "property": "an insulator's onset of absorption, refractive index and limiting solar efficiency", "method": {"name": "an absorption spectrum, starting from the crystal as relaxed in r²SCAN", "program": "dft", "settings": {"gap": "G0W0", "wavelength": 589, "thickness": 500}, "run_in": "r²SCAN", "by_quantity": ["optical gap: r²SCAN with independent particles and G₀W₀'s gap, where absorption reaches 1 per μm; by direct transitions alone, 0.33 eV above the indirect gap", "band gap: G₀W₀ from r²SCAN", "birefringence: r²SCAN with independent particles and G₀W₀'s gap, at 589 nm; in size", "birefringence: r²SCAN with independent particles and G₀W₀'s gap, at long wavelengths; in size", "electronic permittivity: r²SCAN with independent particles and G₀W₀'s gap", "refractive index: r²SCAN with independent particles and G₀W₀'s gap, at 589 nm", "refractive index: r²SCAN with independent particles and G₀W₀'s gap, at long wavelengths"], "in_general": "Direct transitions are summed as independent particles, usually on r²SCAN's bands, and all are moved by one shift, to the chosen method's least direct gap. Excitons, local fields, phonons and spin–orbit coupling are left out. Abbe numbers are typically a quarter too high, and absorption near the edge is often only half the measured. The DFT code gives the shifted dielectric function and the gap's transitions, from few k-points, since it interpolates by k·p theory. Our own scripts work out the absorption, indices, Kane energy and a film's limiting efficiency under NREL's ASTM G173 spectrum.", "caveats": ["A shift to G₀W₀'s gap, with no excitons to draw the absorption back down, tends to make the index and its dispersion too low, most where the gap is wide."]}, "notes": ["A shift to G₀W₀'s gap, with no excitons to draw the absorption back down, tends to make the index and its dispersion too low, most where the gap is wide. Our tests of the index and the Abbe number were with HSE06's gap."], "structure": {"cell": {"a": 3.981}, "sites": [["K", "1a", 0, 0, 0], ["Mg", "1b", 0.5, 0.5, 0.5], ["F", "3c", 0, 0.5, 0.5]], "relaxed_in": "r²SCAN", "starting_structure": "a measured one from the Crystallography Open Database"}, "values": {"photon_energy_at_which_absorption_reaches_1_per_μm_in_eV": "12.75 (by direct transitions alone, 0.33 eV above the indirect gap)", "height_of_the_onset_of_absorption_above_the_band_gap_in_eV": 0.33, "Kane_energy_of_the_transition_across_the_least_direct_gap_in_eV": 8.85, "spread_of_the_onset_of_absorption_between_polarisations_in_eV": 0, "absorption_coefficient_at_589_nm_in_per_μm": 0, "limiting_solar_efficiency_of_a_film_500_nm_thick_in_%": 0, "refractive_index_at_589_nm": 1.37, "refractive_index_at_589_nm_if_that_lies_below_the_direct_gap": 1.37, "long-wave_refractive_index_by_independent_particles": 1.37, "electronic_permittivity_by_independent_particles": 1.87, "birefringence_at_589_nm": 0, "birefringence_at_589_nm_if_that_lies_below_the_direct_gap": 0, "long-wave_birefringence_by_independent_particles": 0, "Abbe_number": 183.9, "band_gap_by_G₀W₀_to_which_the_spectrum_is_moved_in_eV": 12.42}, "notes_on_the_results": {"notes": ["Optical spectrum by independent particles, in the DFT code with r²SCAN, without excitons, local fields, phonons or spin–orbit coupling. Every transition is moved up by 4.14 eV, which makes the least direct gap the same as in G₀W₀ from r²SCAN, 12.75 eV. The band gap in G₀W₀ from r²SCAN is 12.42 eV, and without phonons nothing is absorbed between the two.", "The transition across r²SCAN's least direct gap, at Γ, is allowed: its Kane energy 2|p|²/m is 8.85 eV, as a mean over polarisations. That is summed over the 3 transitions within about 0.03 eV of the lowest.", "Averaged over polarisations, absorption reaches 1 per μm (10⁴ cm⁻¹) at 12.75 eV, which is 0.33 eV above the band gap of 12.42 eV, and 10 per μm at 13.03 eV. At 589 nm (2.10 eV) there is none.", "Up to 20 eV, the mean ε₂ has peaks of 2.7 at 16.5 eV, 1.6 at 18.1 eV and 0.93 at 19.8 eV.", "With the ions held, the mean permittivity is 1.87 in the static limit, for a long-wave index of 1.37. At 589 nm the refractive index is 1.37. The index rises by 0.0020 from 656 to 486 nm, for an Abbe number of 183.9.", "So wide a gap takes little sunlight: a film 500 nm thick would have a limiting efficiency of 0.0%."]}, "run_times": {"this_calculation": ["G₀W₀@r²SCAN quasiparticle energies with their ground state, 5 runs (5 atoms): from 3 s (2×2×2 k-mesh, 163 bands, 100 eV screening cutoff) to 2.4 min (2×2×2 k-mesh, 1,166 bands, 400 eV screening cutoff) on 4 vCPUs (AMD EPYC), summing to 3.7 min.", "G₀W₀@r²SCAN quasiparticle energies with their ground state (5 atoms, 2×2×2 k-mesh, 2,125 bands, 600 eV screening cutoff): 4.0 min on 16 vCPUs (AMD EPYC).", "r²SCAN single point with band energies (5 atoms, 128 k-points, bands at 8 k-points): 1 s on 4 vCPUs (AMD EPYC).", "r²SCAN single point with independent-particle optics, 2 runs (5 atoms, 256 k-points): 2 s (1 k-point for the optics, 14 empty bands) and 5 s (19 empty bands) on 4 vCPUs (AMD EPYC).", "Together these used 79 vCPU-minutes."]}}